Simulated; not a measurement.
{"formula": "LiYF4", "space_group": "I4_1/a", "property": "the elastic constants, and the bulk, shear and Young's moduli, in a hybrid", "method": {"name": "small strains in a hybrid, starting from the crystal as relaxed in PBE0", "program": "dft", "run_in": "PBE0", "as_run": ["The DFT code strained the relaxed crystal in PBE0. Its stresses are corrected for a coarse k-mesh by runs of r²SCAN."], "in_general": "The crystal is strained slightly along each independent direction, in the hybrid that relaxed it and its own magnetic order. Each cell's atoms are relaxed on a coarse k-mesh, and r²SCAN's change of stress on a fine one corrects for that, except in a magnetic or correlated insulator, or where a strain nearly closes r²SCAN's gap. The moduli are Hill's means at 0 K. The DFT code relaxes the crystal and each strained cell's atoms, and gives the stresses. Our own scripts combine them and fit the constants."}, "notes": ["The DFT code strained the relaxed crystal in PBE0. Its stresses are corrected for a coarse k-mesh by runs of r²SCAN."], "values": {"bulk_modulus_in_GPa": 85, "shear_modulus_in_GPa": 36, "Young's_modulus_in_GPa": 94}, "structure": {"origin_choice": 2, "cell": {"a": 5.173, "c": 10.744}, "sites": [["Li", "4a", 0, 0.25, 0.125], ["Y", "4b", 0, 0.25, 0.625], ["F", "16f", 0.164, 0.0323, 0.7944]], "relaxed_in": "PBE0", "starting_structure": "a measured one from the Crystallography Open Database"}, "notes_on_the_results": {"notes": ["Elastic constants in GPa (atoms relaxed under strains of about 1%, x along a and y in the plane of a and b): C₁₁ = 125, C₁₂ = 54.1, C₁₃ = 61.7, C₃₃ = 166, C₄₄ = 41.1, C₆₆ = 26.3, C₁₆ = 11.6.", "A polycrystal, by Hill's mean: bulk modulus 84.7 GPa, shear modulus 35.5 GPa, Young's modulus 93.5 GPa, Poisson's ratio 0.32.", "Held at the hybrid's lattice and not its own, and with its atoms relaxed, r²SCAN gives a bulk modulus of 84.5 GPa and a shear modulus of 33.8 GPa."]}, "run_times": {"this_calculation": ["r²SCAN relaxation in a fixed cell for the elastic constants (12 atoms, 128 k-points, 3 steps): 17 s on 4 vCPUs (AMD EPYC).", "r²SCAN relaxation in a fixed cell for the elastic constants, 4 runs (12 atoms, 128 k-points): from 10 s (5 steps) to 18 s (6 steps) on 16 vCPUs (AMD EPYC), summing to 56 s.", "PBE0 relaxation in a fixed cell for the elastic constants, 4 runs (12 atoms, 3×3×3 k-mesh): from 38 s (4 steps) to 2.2 min (5 steps) on 16 vCPUs, summing to 4.7 min.", "r²SCAN single point for the elastic constants, 8 runs (12 atoms): from 2 s (3×3×3 k-mesh) to 6 s (128 k-points) on 4 vCPUs (AMD EPYC), summing to 33 s.", "Together these used 93 vCPU-minutes."]}}